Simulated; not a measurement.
{"title": "A matched pair for the selective deposition of HfO₂: Hf(NMe₂)₄, with SiMe₂(tBu)(NMe₂) as the inhibitor, on W(110) and on Si₃N₄", "precursor": "Hf(NMe₂)₄ [tetrakis(dimethylamido)hafnium]", "inhibitor": "SiMe₂(tBu)(NMe₂) [(tert-butyl)(dimethylamino)dimethylsilane]", "series": ["Selective deposition: Hf(NMe₂)₄ [tetrakis(dimethylamido)hafnium], after each inhibitor, on two surfaces. The first is bare W(110), and the second is amorphous Si₃N₄ with 4.3 NH₂ and 4.3 NH per nm²"], "method": "Plane-wave PAW DFT, on periodic slabs. Learned potentials quenched any glass and proposed the poses and paths, and r²SCAN+rVV10 refined the lowest, so it gives the structures, bond lengths and charges. The other functionals' energies are single points on those structures, with hybrids only where the slab has a gap. A lower pose or path may exist, and only a few sorts of first reaction were searched. On a layer those were up to three sorts at what is left of the surface, and one attack on the inhibitor.", "known_errors": "Such calculations failed our test of whether they predict a measured selectivity. A kinetic rule, which we fixed beforehand, turned their energies into a call of growth on one surface, on the other, or with no selectivity. It was right for 22 of 50 published cases (44%), where always saying “no selectivity” is right for 25. Of the 25 selective cases it got 6 and had 3 backwards, and it called 9 of the other 25 selective. Where all the functionals agreed it was right for 19 of 38. On 24 further cases it got 11, as does that same guess. This tests the slabs, the energies and that rule together, and says nothing of any one energy's accuracy. The simpler comparisons of rates that are given here weren't tested themselves, and neither they nor the methods' agreement should be read as a forecast of whether or where a film grows. Each surface is one small, ideal patch, which is taken to stay as it is. A rate is that of the most reactive site that was found, however scarce, so a face with few such sites can seem as reactive as one with many. Steps, grain boundaries, dirt, later reactions, the precursor's decomposition in the gas and the growth of nuclei are left out, so a ratio of first steps' rates isn't a film's selectivity. This method's transition states missed our check against measurements: r²SCAN+rVV10 put 18 of 19, mostly of small molecules on silicon and metals, lower against the gas than experiments do, and was off by 0.38 eV on average (76% of their mean size, or 3.7 decades in a rate at 250 °C), and rev-vdW-DF2 by 0.30 eV (59%). A second check judged r²SCAN+rVV10's mean errors by pass marks that we fixed beforehand. Its measurements are mostly of small molecules, and its desorptions mostly of weakly bound ones, near 200 K. The 55 free-energy barriers to desorption from metals were 22% off, mostly too high, which passes, but is no better than guessing one value for all (rev-vdW-DF2 was 30% off, mostly too low, and misses). Without Au and Ag r²SCAN+rVV10's error is 32%, which would miss. The 31 on bare oxides and graphite were 18% off, which passes (rev-vdW-DF2 was 29% off, and misses). The 20 prefactors of desorption were 1.5 decades off, mostly too high, which only just passes, but is no better than guessing one value for all. The 16 free-energy barriers to a first reaction on metals were 26% off, mostly too low, which misses (rev-vdW-DF2 was 26% off, mostly too low, and misses). The 14 free-energy barriers to a layer's decomposition on metals were 51% off, mostly too high, which misses, and is no better than guessing one value for all (rev-vdW-DF2 was 50% off, and misses). The worst was four times too high, in a perfect layer that left its fragments no free site, and 3 more layers gave no value. The 10 chances that a precursor reacts at a collision were 4.2 decades off, too high in 8, which misses, and is no better than guessing one value for all (rev-vdW-DF2 was 4.0 decades off, too high in 8, and misses). About half of those references are our estimates from the dose that saturates a face, whereas the calculation is for its best site. The 12 chances that H₂ or CH₄ reacts at a collision with a metal were 1.6 decades off, too high in 12, which passes (rev-vdW-DF2 was 1.0 decades off, too high in 10, and passes). The 43 full layers' densities were 27% off, which misses. On metals the outcome was right for 42 of 43 molecules that react on heating, and 18 of 27 that leave whole, which misses. Another 5 of its slowest cases hadn't ended. No rate was checked for a precursor of Mo, Ru or Hf, on a native oxide, or for any precursor on a layer. The Si₃N₄ slab isn't in its lowest form. The values here count from the slab as it was prepared, unless they say otherwise.", "definitions": "Energies are electronic ones, in eV, with no zero-point term. A binding energy, a top and a reaction energy count from the surface and the molecule apart, and are negative where they lie lower. A reaction's top is its highest saddle, or what stands in for one, and its products may lie higher still. Its barrier is that top above the whole molecule's bound state, as it's given. No barrier was searched between that state and the gas or a path's start, so the desorption barrier is taken as the binding's size. A reaction's values are those of the site where its path was followed, and its product may lie lower at another. A table of the fastest reaction's rates takes each method's own fastest at each temperature. But on a layer each reaction's way in from the gas was followed too, and gives the top where it's the harder step. A layer's loss counts from the intact layer, with any co-reactant apart. It's that of one of the better-held molecules, so a weaker one may go sooner, and the last ones later. A method that has no value for it is given r²SCAN+rVV10's in the fates. Those and the uptakes are a freshly dosed layer's, before any co-reactant. A star marks what is bound to the surface, and ·H a molecule or ligand that has taken up a hydrogen.", "rates": {"about": "Rates are by transition-state theory, from each named method's energies on r²SCAN+rVV10's structures, with a value for each temperature. The spread is the range of the methods' logarithms. rev-vdW-DF2 and optB88-vdW are close kin, so their agreement shows little. Gases are ideal, with their translation, rigid rotation, symmetry number and spin. Calculated vibrations are r²SCAN+rVV10's harmonic ones, of the whole molecule and of the surface's light atoms that it engages. A small imaginary one counts as real, and any under 50 cm⁻¹ is raised to that. Estimated vibrations come from a rule of ours, which turns a gas's rigid motions into soft vibrations and is fitted to calculated ones, so their prefactors are only typical ones. On 919 calculated states, most of them outside that fit, it misses the free energy's thermal part by 12% on average (about 13-fold in a rate at 280 °C), and by far more with bulky ligands, so it's shifted to match a like calculated state where there is one. For a bulky precursor that is bonded or reacting on an insulator's layer, that shift instead comes from fits of ours to how tightly its structure is held, made on about 4,000 calculated states. With each face left out in turn, they miss those states' thermal part by 5% on average (about threefold in a rate at 250 °C). They're less sure in the most crowded states, and at a top that is no saddle. On a conductor's layer the same fits are used, and are less sure, since they were made on insulators. They're corrected there by half of their mean miss on the clean face, for that precursor or else for others. Every site is taken to cover 0.2 nm², to match the calculated one, to ignore its neighbours and to trap each molecule that strikes it while it's empty. Desorption follows from that by detailed balance. “At once” marks a constant over kT/h, about 10¹³ s⁻¹, where this theory fails and no spread is given. A reaction's rate is how fast an unreacted site is converted for good, if that were its only reaction. A product can fall back until its by-product leaves, or until a further step uses it up, which is assumed to take a second. Only the time that a site spends unreacted is counted, so a rate can exceed that step's. An H atom that splits off an arriving molecule on a metal is assumed not to return. The rate includes the wait for a molecule, so it can't exceed the collisions, and methods that all reach that limit may still differ on the barrier. Tunnelling, other conformers and a weakly bound molecule's free gliding are left out, so the spread isn't the whole error. These are single steps on an ideal face, and not rates of growth.", "celsius": [150, 250, 350], "pressures_Pa": {"precursor": 10, "inhibitor": 100}}, "surfaces": {"W(110)": {"is": "bare W(110)", "work_function_eV": {"r²SCAN+rVV10": 4.99}}, "Si₃N₄": {"is": "amorphous Si₃N₄ with 4.3 NH₂ and 4.3 NH per nm²", "note": "This is one patch of 1.2 nm² of one glass, whose sites differ from each other and from other patches'. Its top has tetrahedra that share an edge, which may be unusually reactive.", "slab's_band_edges_from_the_vacuum_eV": {"r²SCAN+rVV10": {"highest_filled": -4.53, "lowest_empty": -0.76}, "HSE06-D3(BJ)": {"highest_filled": -5.15, "lowest_empty": -0.75}}}}, "precursor_on_the_clean_surfaces": {"W(110)": {"cell": "1.13 nm², 64 atoms before the gas, 3×3 k-points and 510 eV", "whole_molecule": {"held_by": "3 bonds between its Hf and the face's W and 3 bonds between its N and the face's W", "shortest_distances_Å": {"its Hf to the face's W": 2.97, "its N to the face's W": 2.3}, "its_most_stretched_bond": "Hf–N, by 7%", "bader_charge_of_the_bound_molecule_e": -0.37, "binding_energy_eV": {"r²SCAN+rVV10": -4.02, "rev-vdW-DF2": -3.41, "optB88-vdW": -3.36, "spread": "0.66 eV (16%)"}, "vibrations": "calculated", "desorption": {"log10_prefactor_per_second_at_250_C": 23.8, "log10_rate_constant_per_second": {"r²SCAN+rVV10": [-23.7, -14.6, -8.5], "rev-vdW-DF2": [-16.6, -8.8, -3.6], "optB88-vdW": [-15.9, -8.3, -3.2], "spread": [7.8, 6.3, 5.3]}}}, "fastest_reaction_by_r²SCAN+rVV10_at_250_C": {"equation": "Hf(NMe₂)₄ → C₈H₂₃HfN₄* + H*, by C–H scission", "sort": "scission of one of its C–H bonds", "lengths_at_its_top_Å": {"C–H, parting": 1.48}, "bader_charge_of_the_gas's_atoms_at_its_end_e": -1.24, "barrier_eV": {"r²SCAN+rVV10": 0.4, "rev-vdW-DF2": 0.37, "optB88-vdW": 0.44, "spread": "0.07 eV (18%)"}, "top_eV": {"r²SCAN+rVV10": -3.62, "rev-vdW-DF2": -3.04, "optB88-vdW": -2.92, "spread": "0.70 eV (19%)"}, "reaction_energy_eV": {"r²SCAN+rVV10": -4.89, "rev-vdW-DF2": -4.13, "optB88-vdW": -3.96, "spread": "0.93 eV (19%)"}, "vibrations": "calculated", "log10_prefactor_per_second_at_250_C": 13.2}, "log10_rate_of_the_fastest_reaction_per_site_per_second": {"r²SCAN+rVV10": [4.1, 4.1, 4.0], "rev-vdW-DF2": [4.1, 4.1, 4.0], "optB88-vdW": [4.1, 4.1, 4.0], "spread": [0.0, 0.0, 0.0]}, "other_reactions": [{"equation": "Hf(NMe₂)₄ → Hf(NMe₂)₃* + NMe₂*", "doubts": ["Some of these results are doubtful; see the notes after them."], "r²SCAN+rVV10": {"top_eV": -3.58, "reaction_energy_eV": -4.24}, "notes_on_the_results": {"doubts": ["At 250 °C its product mostly falls back.", "One of its bonds parts where no saddle was located, so its saddle is that of another stage."]}}]}, "Si₃N₄": {"cell": "1.16 nm², 105 atoms before the gas, 1×1 k-points and 510 eV", "doubts": ["Some of these results are doubtful; see the notes after them."], "whole_molecule": {"held_by": "1 bond between its N and the face's Si and 2 bonds between its Hf and the face's N", "shortest_distances_Å": {"its N to the face's Si": 1.94, "its Hf to the face's N": 2.43}, "its_most_stretched_bond": "Hf–N, by 20%", "bader_charge_of_the_bound_molecule_e": -0.08, "binding_energy_eV": {"r²SCAN+rVV10": -1.25, "rev-vdW-DF2": -0.98, "optB88-vdW": -1.29, "HSE06-D3(BJ)": -1.34, "ωB97M-V": -1.46, "spread": "0.48 eV (38%)"}, "vibrations": "calculated", "desorption": {"log10_prefactor_per_second_at_250_C": 23.6, "log10_rate_constant_per_second": {"r²SCAN+rVV10": [10.5, 13.0, "at once"], "rev-vdW-DF2": ["at once", "at once", "at once"], "optB88-vdW": [9.9, 12.6, "at once"], "HSE06-D3(BJ)": [9.3, 12.1, "at once"], "ωB97M-V": [7.9, 10.9, 13.0]}}}, "fastest_reaction_by_r²SCAN+rVV10_at_250_C": {"equation": "N–H* + Hf(NMe₂)₄ → N–Hf(NMe₂)₃* + HNMe₂", "doubts": ["Some of these results are doubtful; see the notes after them."], "sort": "exchange of its NMe₂ with the face's N–H", "lengths_at_its_top_Å": {"N–H, parting": 1.32, "H–N, forming": 1.27, "Hf–N, forming": 2.56}, "barrier_eV": {"r²SCAN+rVV10": 0.34, "rev-vdW-DF2": 0.35, "optB88-vdW": 0.35, "HSE06-D3(BJ)": 0.41, "ωB97M-V": 0.47, "spread": "0.13 eV (38%)"}, "top_eV": {"r²SCAN+rVV10": -0.91, "rev-vdW-DF2": -0.63, "optB88-vdW": -0.94, "HSE06-D3(BJ)": -0.93, "ωB97M-V": -0.99, "spread": "0.36 eV (40%)"}, "reaction_energy_with_the_by_product_in_the_gas_eV": {"r²SCAN+rVV10": -0.33, "rev-vdW-DF2": -0.21, "optB88-vdW": -0.4, "HSE06-D3(BJ)": -0.52, "ωB97M-V": -0.39, "spread": "0.31 eV (94%)"}, "the_same_with_the_product_settled_to_a_lower_form_which_the_rates_do_not_use_eV": {"r²SCAN+rVV10": -1.11, "rev-vdW-DF2": -0.92, "optB88-vdW": -1.14, "HSE06-D3(BJ)": -1.28, "ωB97M-V": -1.27, "spread": "0.36 eV (32%)"}, "desorption_barrier_of_the_by_product_eV": {"r²SCAN+rVV10": 0.65, "rev-vdW-DF2": 0.51, "optB88-vdW": 0.64, "HSE06-D3(BJ)": 0.53, "ωB97M-V": 0.73, "spread": "0.22 eV (34%)"}, "vibrations": "calculated", "log10_prefactor_per_second_at_250_C": 13.1, "notes_on_the_results": {"doubts": ["A neighbouring proton served, and at the path's end its group hasn't got the reacting group's own in return.", "On its path the molecule comes near its periodic image, so the values include that contact."]}}, "log10_rate_of_the_fastest_reaction_per_site_per_second": {"r²SCAN+rVV10": [3.3, 1.8, 0.5], "rev-vdW-DF2": [0.6, -0.8], "optB88-vdW": [3.8, 2.1, 0.8], "HSE06-D3(BJ)": [3.8, 2.1, 0.7], "ωB97M-V": [3.9, 2.6, 1.1]}, "other_reactions": [{"equation": "Hf(NMe₂)₄ → HfC₈H₂₄N₄*, with new covalent bonds, with further changes of bonds", "doubts": ["Some of these results are doubtful; see the notes after them."], "r²SCAN+rVV10": {"top_eV": 0.07, "reaction_energy_eV": -2.14}, "notes_on_the_results": {"doubts": ["Bonds other than its own changed too, and the energies include that.", "Its reaction energy is that of a lower form of the product, to which no way was calculated."]}}], "notes_on_the_results": {"doubts": ["The bound molecule has a bond far longer than in the gas (Hf–N, by 20%), so it's only loosely called whole."]}}}, "inhibitor_on_the_clean_surfaces": {"W(110)": {"cell": "1.13 nm², 64 atoms before the gas, 3×3 k-points and 510 eV", "whole_molecule": {"held_by": "1 bond between its N and the face's W", "shortest_distances_Å": {"its N to the face's W": 2.48}, "its_most_stretched_bond": "Si–N, by 6%", "bader_charge_of_the_bound_molecule_e": -0.09, "binding_energy_eV": {"r²SCAN+rVV10": -1.25, "rev-vdW-DF2": -0.95, "optB88-vdW": -0.99, "spread": "0.30 eV (24%)"}, "vibrations": "calculated", "desorption": {"log10_prefactor_per_second_at_250_C": 20.0, "log10_rate_constant_per_second": {"r²SCAN+rVV10": [5.6, 8.3, 10.2], "rev-vdW-DF2": [9.1, 11.2, 12.6], "optB88-vdW": [8.7, 10.9, 12.3], "spread": [3.5, 2.4]}}}, "fastest_reaction_by_r²SCAN+rVV10_at_250_C": {"equation": "SiMe₂(tBu)(NMe₂) → C₈H₂₀NSi* + H*, by C–H scission", "doubts": ["Some of these results are doubtful; see the notes after them."], "sort": "scission of one of its C–H bonds", "lengths_at_its_top_Å": {"C–H, parting": 1.37}, "bader_charge_of_the_gas's_atoms_at_its_end_e": -1.08, "barrier_eV": {"r²SCAN+rVV10": 0.35, "rev-vdW-DF2": 0.36, "optB88-vdW": 0.44, "spread": "0.09 eV (26%)"}, "top_eV": {"r²SCAN+rVV10": -0.9, "rev-vdW-DF2": -0.59, "optB88-vdW": -0.55, "spread": "0.35 eV (39%)"}, "reaction_energy_eV": {"r²SCAN+rVV10": -2.43, "rev-vdW-DF2": -1.98, "optB88-vdW": -1.9, "spread": "0.53 eV (22%)"}, "vibrations": "calculated", "log10_prefactor_per_second_at_250_C": 12.5, "notes_on_the_results": {"doubts": ["Its reaction energy is that of a lower form of the product, to which no way was calculated."]}}, "log10_rate_of_the_fastest_reaction_per_site_per_second": {"r²SCAN+rVV10": [5.3, 5.3, 5.0], "rev-vdW-DF2": [5.1, 4.0, 3.0], "optB88-vdW": [4.9, 3.6, 2.7], "spread": [0.4, 2.3]}, "other_reactions": [{"equation": "SiMe₂(tBu)(NMe₂) → SiMe₂(tBu)* + NMe₂*", "no_result": "DFT followed it, but its top, its product or its rate was unsound, so its values are left out. As calculated it wasn't clearly faster than those that are given, though it might be."}]}, "Si₃N₄": {"cell": "1.16 nm², 105 atoms before the gas, 1×1 k-points and 510 eV", "whole_molecule": {"held_by": "1 hydrogen bond between its N and the face's H", "shortest_distances_Å": {"its N to the face's H": 2.18}, "bader_charge_of_the_bound_molecule_e": 0.01, "binding_energy_eV": {"rev-vdW-DF2": -0.63, "optB88-vdW": -0.86, "HSE06-D3(BJ)": -0.77, "ωB97M-V": -0.8}, "vibrations": "calculated", "desorption": {"log10_prefactor_per_second_at_250_C": 18.4, "log10_rate_constant_per_second": {"r²SCAN+rVV10": [11.2, 12.6, "at once"], "rev-vdW-DF2": [12.3, "at once", "at once"], "optB88-vdW": [9.5, 11.2, 12.4], "HSE06-D3(BJ)": [10.6, 12.1, 13.1], "ωB97M-V": [10.2, 11.8, 12.9], "spread": [2.8, null, null]}}}, "fastest_reaction_by_r²SCAN+rVV10_at_250_C": {"equation": "N–H* + SiMe₂(tBu)(NMe₂) → N–SiMe₂(tBu)* + HNMe₂", "sort": "exchange of its NMe₂ with the face's N–H", "lengths_at_its_top_Å": {"N–H, parting": 1.63, "H–N, forming": 1.08, "Si–N, forming": 2.31}, "barrier_eV": {"r²SCAN+rVV10": 1.59, "rev-vdW-DF2": 1.53, "optB88-vdW": 1.57, "HSE06-D3(BJ)": 1.58, "ωB97M-V": 1.64, "spread": "0.11 eV (7%)"}, "top_eV": {"r²SCAN+rVV10": 0.87, "rev-vdW-DF2": 0.9, "optB88-vdW": 0.71, "HSE06-D3(BJ)": 0.8, "ωB97M-V": 0.84, "spread": "0.19 eV (22%)"}, "reaction_energy_with_the_by_product_in_the_gas_eV": {"r²SCAN+rVV10": -0.58, "rev-vdW-DF2": -0.49, "optB88-vdW": -0.63, "HSE06-D3(BJ)": -0.73, "ωB97M-V": -0.63, "spread": "0.24 eV (41%)"}, "desorption_barrier_of_the_by_product_eV": {"r²SCAN+rVV10": 0.35, "rev-vdW-DF2": 0.29, "optB88-vdW": 0.43, "HSE06-D3(BJ)": 0.37, "ωB97M-V": 0.4, "spread": "0.14 eV (40%)"}, "vibrations": "calculated", "log10_prefactor_per_second_at_250_C": 11.1}, "log10_rate_of_the_fastest_reaction_per_site_per_second": {"r²SCAN+rVV10": [-13.6, -11.4, -9.9], "rev-vdW-DF2": [-14.0, -11.7, -10.2], "optB88-vdW": [-11.7, -9.9, -8.7], "HSE06-D3(BJ)": [-12.8, -10.8, -9.5], "ωB97M-V": [-13.2, -11.1, -9.7], "spread": [2.3, 1.8, 1.5]}}}, "inhibitor_layers": {"W(110)": {"form": "a layer of SiC₈H₂₀N from SiMe₂(tBu)(NMe₂), held by C–W and N–W bonds (SiMe₂(tBu)(NMe₂) → SiC₈H₂₀N* + ½ H₂)", "doubts": ["Some of these results are doubtful; see the notes after them."], "molecules_in_the_cell": 3, "molecules_per_nm2": 2.0, "height_Å": 6.9, "bonds_to_the_face": {"C–W": {"for_each_molecule": 2.3, "mean_Å": 2.38}, "N–W": {"for_each_molecule": 0.7, "mean_Å": 2.4}}, "share_of_the_face_hidden_from_above": 0.94, "widest_opening_from_above_Å": 1.2, "widest_opening_with_one_missing_Å": 6.4, "energy_of_adding_the_first_eV": {"r²SCAN+rVV10": -1.59, "rev-vdW-DF2": -1.33, "optB88-vdW": -1.3, "spread": "0.29 eV (18%)"}, "loss_by_heat": {"equation": "C₈H₂₀NSi* → CH₂* + C₇H₁₈NSi*", "doubts": ["Only the scission of one of each molecule's Si–C bonds was searched. Its other bonds may part far sooner.", "Some of these results are doubtful; see the notes after them."], "top_eV": {"r²SCAN+rVV10": 0.39, "optB88-vdW": 0.61}, "reaction_energy_eV": {"r²SCAN+rVV10": -0.14, "rev-vdW-DF2": 0.06, "optB88-vdW": 0.27, "spread": "0.41 eV (293%)"}, "vibrations": "calculated and estimated", "log10_rate_of_crossing_its_top_per_molecule_per_second": {"r²SCAN+rVV10": [8.9, 9.7, 10.2], "rev-vdW-DF2": [8.1, 9.1, 9.7], "optB88-vdW": [6.2, 7.5, 8.4], "spread": [2.7, 2.2, 1.8]}, "notes_on_the_results": {"doubts": ["By r²SCAN+rVV10 at 250 °C its product mostly falls back, so its rate of crossing is an upper limit on its decomposing by this path.", "In C₈H₂₀NSi* → CH₂* + C₇H₁₈NSi* nothing was followed to the gas. Its products lie where the path ended, which may be far above their lowest places. So the molecule may decompose nearly as fast as it crosses that top."]}}, "notes_on_the_results": {"doubts": ["The program warned of the cell with 2 molecules (density in vacuum).", "The program warned of the cell with 3 molecules (density in vacuum).", "The program warned of the cell with 4 molecules (density in vacuum).", "The program warned of the layer with a hole (density in vacuum)."]}}, "Si₃N₄": {"no_layer": "No layer was built, since by r²SCAN+rVV10 the whole molecule leaves within a second even at 100 °C, and no reaction that was found would leave a lasting product within an hour at 1 kPa and up to 400 °C."}}, "precursor_on_a_full_layer": {"W(110)": {"note": "These take the layer as given, though r²SCAN+rVV10 doesn't show it to stay at 150 or 250 or 350 °C.", "cell": "1.48 nm², with 174 atoms in the slab and its layer, 2×2 k-points and a cutoff of 510 eV", "whole_molecule": {"held_by": "no bond or hydrogen bond, going by distances", "shortest_distances_Å": {"its Hf to an inhibitor's C": 3.78}, "height_of_its_Hf_above_the_undisturbed_layer's_highest_heavy_atom_Å": 2.2, "bader_charge_of_the_bound_molecule_e": 0.01, "binding_energy_eV": {"r²SCAN+rVV10": -0.75, "rev-vdW-DF2": -0.63, "optB88-vdW": -0.95, "spread": "0.32 eV (43%)"}, "vibrations": "estimated", "desorption": {"log10_prefactor_per_second_at_250_C": 19.1, "log10_rate_constant_per_second": {"r²SCAN+rVV10": [11.5, 13.0, "at once"], "rev-vdW-DF2": ["at once", "at once", "at once"], "optB88-vdW": [9.1, 11.0, 12.3]}}}, "fastest_reaction_by_r²SCAN+rVV10_at_250_C": {"equation": "Hf(NMe₂)₄ → C₈H₂₃HfN₄* + H*, by C–H scission", "doubts": ["Some of these results are doubtful; see the notes after them."], "sort": "scission of one of its C–H bonds", "lengths_at_its_top_Å": {"C–H, parting": 1.75}, "barrier_eV": {"r²SCAN+rVV10": 2.41, "rev-vdW-DF2": 2.57, "optB88-vdW": 2.65, "spread": "0.24 eV (10%)"}, "top_eV": {"r²SCAN+rVV10": 1.66, "rev-vdW-DF2": 1.94}, "reaction_energy_eV": {"r²SCAN+rVV10": 1.09, "rev-vdW-DF2": 1.47, "optB88-vdW": 1.2, "spread": "0.38 eV (35%)"}, "vibrations": "estimated", "log10_prefactor_per_second_at_250_C": 9.9, "notes_on_the_results": {"doubts": ["By r²SCAN+rVV10 at 250 °C its H could return within a second, so its rate holds only if that H is carried off.", "Its product has a HfC₈H₂₃N₄ with no bond to the face or the layer. Whether that would stay wasn't calculated.", "The search moved inhibitors by up to 1.9 Å across the face, and the energies include that. No barrier to those moves was calculated, so the layer may block more than this shows."]}}, "log10_rate_of_the_fastest_reaction_per_site_per_second": {"r²SCAN+rVV10": [-23.7, -20.2, -17.8], "rev-vdW-DF2": [-27.1, -22.9, -20.1], "optB88-vdW": [-24.1, -20.6, -18.1], "spread": [3.4, 2.7, 2.3]}, "other_reactions": [{"equation": "Hf(NMe₂)₄ → Hf(NMe₂)₃* + NMe₂*", "doubts": ["Its way in between the inhibitors wasn't followed all the way from the gas, and may have a higher point.", "Some of these results are doubtful; see the notes after them."], "r²SCAN+rVV10": {"top_eV": 2.44, "reaction_energy_eV": 1.49}, "notes_on_the_results": {"doubts": ["At 250 °C its product mostly falls back.", "The search moved inhibitors by up to 2.2 Å across the face, and the energies include that. No barrier to those moves was calculated, so the layer may block more than this shows."]}}]}}, "precursor_on_a_layer_with_one_molecule_missing": {"W(110)": {"note": "These take the layer as given, though r²SCAN+rVV10 doesn't show it to stay at 150 or 250 or 350 °C.", "cell": "1.48 nm², with 144 atoms in the slab and its layer, 2×2 k-points and a cutoff of 510 eV", "not_searched": ["No further reaction was searched, since in the learned potential the precursor reacts freely with the face itself."], "whole_molecule": {"held_by": "bonding of its N to the face's W, bonding of its C to the face's W and bonding of its Hf to the face's W", "shortest_distances_Å": {"its Hf to the face's W": 3.5, "its C to the face's W": 2.67, "its N to the face's W": 2.28}, "height_of_its_Hf_above_the_undisturbed_layer's_highest_heavy_atom_Å": -2.4, "bader_charge_of_the_bound_molecule_e": -0.18, "binding_energy_eV": {"r²SCAN+rVV10": -1.17, "rev-vdW-DF2": -0.71, "optB88-vdW": -0.98, "spread": "0.46 eV (39%)"}, "vibrations": "estimated", "desorption": {"log10_prefactor_per_second_at_250_C": 23.7, "log10_rate_constant_per_second": {"r²SCAN+rVV10": [9.8, 12.5, "at once"], "rev-vdW-DF2": ["at once", "at once", "at once"], "optB88-vdW": [12.1, "at once", "at once"]}}}, "fastest_reaction_by_r²SCAN+rVV10_at_250_C": {"equation": "Hf(NMe₂)₄ → C₈H₂₃HfN₄* + H*, by C–H scission", "doubts": ["Some of these results are doubtful; see the notes after them."], "sort": "scission of one of its C–H bonds", "lengths_at_its_top_Å": {"C–H, parting": 1.38}, "barrier_eV": {"rev-vdW-DF2": 0.35, "optB88-vdW": 0.38}, "top_eV": {"rev-vdW-DF2": -0.36, "optB88-vdW": -0.6}, "reaction_energy_eV": {"r²SCAN+rVV10": -2.77, "rev-vdW-DF2": -2.04, "optB88-vdW": -2.09, "spread": "0.73 eV (26%)"}, "vibrations": "estimated", "log10_prefactor_per_second_at_250_C": 15.2, "notes_on_the_results": {"doubts": ["Its saddle wasn't followed down to the reactants and the products."]}}, "log10_rate_of_the_fastest_reaction_per_site_per_second": {"r²SCAN+rVV10": [4.0], "rev-vdW-DF2": [0.4, -0.6, -1.2], "optB88-vdW": [3.2, 0.7]}}}, "comparison": {"about": "These are calculated steps on ideal slabs, and no forecast of whether or where a film grows, even where the methods agree. A rule that we built on such steps called 22 of 50 published cases of selective deposition rightly (44%), where always saying “no selectivity” gets 25. What follows comes from the same states as the rates above. The precursor's uptake is how often an empty site gains it for at least a second. Where the bound molecule stays that long, every collision is assumed to count, less any that a calculated saddle before that state turns back. Otherwise it's the collisions times the chance of its likeliest reaction that leaves its central atom there. It has a range where a product can fall back or carry that atom off, or where the whole molecule, if it ignored its neighbours, would fill most sites but leaves within a second, as the further step that uses that state up takes a second or no time. Where r²SCAN+rVV10 has a by-product leave within that second, its calculated exit is the further step, and gives no range. By our own criterion the inhibitor stays where a lone molecule takes the layer's form within 100 s at 100 Pa, and then can't return to the gas within a second. A form that loses an H to a metal, or an acidic one to a bare metallic nitride's N or a metal's adsorbed O (whose hop to the metal is assumed), stays instead unless it's over 0.2 eV uphill in free energy, with that H adsorbed or gone as H₂ at 0.1 Pa, and always where we lack the H's energy. The layer is then taken to be complete, unless heat removes one of its molecules, or takes one over the top of a scission on a metal (other than a β hydrogen's), within a second, which may only thin it, and the precursor then has no rate. Nor has it where a form that wouldn't last crosses such a top, or loses one of two fragments other than H, sooner than it returns to the gas. Otherwise, where no form stays the surface is taken to be clean, though a few molecules may still break there, and where only another form does, whose layer wasn't calculated, the precursor has no rate. A layer is full by our own cut-off on what a further molecule gains, and a missing molecule's site is as it was before the inhibitor came. Further bonds, cross-links and reactions of a molecule's leftover ligands are left out, and only a few sorts of loss were searched. A form that has given off a by-product is assumed not to return, though on a hydroxylated oxide it might, by taking a neighbouring OH's proton.", "the_inhibitor's_fate": {"W(110)": {"note": "These leave out a possible way of decomposing, which wasn't searched.", "r²SCAN+rVV10": ["thins or decomposes", "thins or decomposes", "thins or decomposes"], "rev-vdW-DF2": ["thins or decomposes", "thins or decomposes", "thins or decomposes"], "optB88-vdW": ["thins or decomposes", "thins or decomposes", "thins or decomposes"]}, "Si₃N₄": {"r²SCAN+rVV10": ["reacts too slowly to stay", "reacts too slowly to stay", "reacts too slowly to stay"], "rev-vdW-DF2": ["reacts too slowly to stay", "reacts too slowly to stay", "reacts too slowly to stay"], "optB88-vdW": ["reacts too slowly to stay", "reacts too slowly to stay", "reacts too slowly to stay"], "HSE06-D3(BJ)": ["reacts too slowly to stay", "reacts too slowly to stay", "reacts too slowly to stay"], "ωB97M-V": ["reacts too slowly to stay", "reacts too slowly to stay", "reacts too slowly to stay"]}}, "log10_of_the_precursor's_uptake_on_W(110)_over_that_on_Si₃N₄": {"without the inhibitor": {"r²SCAN+rVV10": [0.8, 2.3, 3.5], "rev-vdW-DF2": [3.5, 4.9, 5.8], "optB88-vdW": [0.3, 1.9, 3.3], "spread": [3.2, 3.0, 2.5]}}, "at_250_C": {"the inhibitor": "By r²SCAN+rVV10, on W(110) the inhibitor thins or decomposes, and on Si₃N₄ it reacts too slowly to stay. On W(110) heat breaks up a better-held molecule of the layer in very roughly 10^-10 s (C₈H₂₀NSi* → CH₂* + C₇H₁₈NSi*, -0.1 eV), though its fragments may rejoin. What that leaves can differ from the calculated gap.", "without the inhibitor": "By r²SCAN+rVV10, on W(110) the precursor binds by 4.0 eV and stays, and is assumed to be taken up at every collision, which is an upper limit, as any barrier on its way in is left out. On Si₃N₄ the precursor is taken up by reacting (N–H* + Hf(NMe₂)₄ → N–Hf(NMe₂)₃* + HNMe₂), at about 10^2 s⁻¹. Its calculated uptake is at least tenfold faster on W(110) by all 3 methods. It's over 1 s⁻¹ on both by r²SCAN+rVV10 and optB88-vdW."}}}